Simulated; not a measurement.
{"formula": "SrPt2GaGe", "space_group": "P4/nmm", "property": "orbital make-up of the electronic states", "method": {"name": "r²SCAN, with Löwdin's projections of the states", "program": "our DFT code", "known_error": "In our tests on 61 crystals, our DFT code and VASP agreed within 0.05 eV on a centre and 1 point on a share nine times in ten, but another choice of orbitals often changes a share by 10 to 60% of itself, and typically moves a centre by 0.1 eV, or by 0.3 for an early metal's d and 0.7 for a metal's p."}, "notes": ["Our DFT code projects the states on free atoms' orbitals, made orthogonal by Löwdin's method, and our own script averages over energy, so counts and shares are approximate.", "A shell's centre is the mean energy of the middle 80% of its filled states, over all its element's atoms, and its marks are the means around their 10% and 90% points. Its count includes its share of the bonds, so a formally empty shell has one too.", "Energies are from the Fermi level, and states are counted down to −12 eV, or −17 for Ga 4s, Ga 4p, Ge 4s and Ge 4p. A shell may have gaps between its marks, so its centre is a mean and needn't be a level. Weight in a distant band can pull a mark far out, and the centre too.", "Densities of states are of both spins, and are converged to about 5%, except beside narrow peaks and in dips. Those at the Fermi level are averaged over about 0.1 eV, so beside a steep edge they take in its tail.", "The rest of the states lies in shells that aren't named, such as most elements' outer s, or in no orbital, as between the atoms. Most metals' empty p shells aren't projected on, so their neighbours' counts and shares take in part of that weight.", "The empty d shell of Sr is projected on for the shares, and not for the counts.", "The d shell of Sr is wide enough to take in part of the neighbours' states, so its weight at the Fermi level can be too high.", "These states are calculated without spin–orbit coupling, which would split Pt 5d."], "caution": "The crystal's structure or ground state is in some doubt; see the notes after the results.", "values": {"filled_shells": {"Pt 5d": {"electrons_per_atom": 9.1, "centre_eV": -3.63, "lower_mark_eV": -5.4, "upper_mark_eV": -2.0}, "Ga 4s": {"electrons_per_atom": 1.4, "centre_eV": -6.84, "lower_mark_eV": -8.7, "upper_mark_eV": -1.4}, "Ga 4p": {"electrons_per_atom": 2.3, "centre_eV": -3.39, "lower_mark_eV": -5.7, "upper_mark_eV": -0.6}, "Ge 4s": {"electrons_per_atom": 1.5, "centre_eV": -8.86, "lower_mark_eV": -11.1, "upper_mark_eV": -2.3}, "Ge 4p": {"electrons_per_atom": 2.9, "centre_eV": -3.6, "lower_mark_eV": -7.0, "upper_mark_eV": -0.5}}, "states_at_the_fermi_level_per_eV_per_atom": 0.42, "mean_states_per_eV_per_atom_in_ranges_from_the_fermi_level": {"−1.5 to 0 eV": 0.41, "−0.3 to 0 eV": 0.43, "0 to 0.3 eV": 0.47, "0 to 1.5 eV": 0.42}, "shares_at_the_fermi_level_percent": {"Pt 5d": 29, "Ge 4p": 20, "Sr 4d": 18, "Ga 4p": 17, "Ga 4s": 4, "Ge 4s": 2, "the rest": 9}, "states_at_the_fermi_level_per_eV_per_atom_of_its_element": {"Sr 4d": 0.37, "Pt 5d": 0.3, "Ga 4s": 0.089, "Ga 4p": 0.36, "Ge 4s": 0.048, "Ge 4p": 0.43}}, "structure": {"origin_choice": 2, "cell": {"a": 4.453, "c": 9.971}, "sites": [["Sr", "2c", 0.25, 0.25, 0.2497], ["Pt", "2a", 0.75, 0.25, 0], ["Pt", "2c", 0.25, 0.25, 0.6212], ["Ga", "2c", 0.25, 0.25, 0.8763], ["Ge", "2b", 0.75, 0.25, 0.5]], "relaxed_in": "r²SCAN", "starting_structure": "a calculated one from the Open Quantum Materials Database"}, "ground_state": {"method": "r²SCAN", "program": "our DFT code", "energy_above_hull_meV_per_atom": 15, "magnetic_order": "none"}, "notes_on_the_results": {"notes": ["Within 1.5 eV of the Fermi level the density of states, per eV and atom and averaged over about 0.1 eV, is highest (0.51) at −0.30 eV. Within 1.5 eV of the Fermi level it is lowest (0.33) at the lower end of that range.", "The remaining notes are on the crystal's structure and ground state.", "Another structure of this formula, one from OQMD in space group P4/nmm too but with its atoms arranged differently, lies 15 meV per atom below the crystal."]}, "run_times": {"this_property": ["Our DFT code, r²SCAN single point with density of states, 2 runs (10 atoms, 256 k-points, 1,575-point k-mesh for the density of states): 28 to 34 s each on 16 vCPUs (Intel Xeon).", "Of these, the runs added for the analysis of the shells (methods run: r²SCAN) used 9.1 vCPU-minutes.", "Of these, the runs added for the analysis of the Fermi level (methods run: r²SCAN) used 7.5 vCPU-minutes.", "A calculation may also rest on runs that weren't added for it."]}}